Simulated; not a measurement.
{"series": "Ions by the loss of NO from M(CO)3(NO), in the gas", "what_changes": "the central atom, M", "about": "These values are gathered from the members' own records, and the series may have further members that aren't given here. A pair of members is compared in the methods that have both. The methods disagree on it if two put it in opposite orders, each by more than any stated margin, and it's otherwise too close to tell if one is within that margin. Signs are counted likewise. A percentage is null where the mean size is within the margin. Agreement between methods doesn't show that they're right.", "quantities": [{"quantity": "the threshold at 0 K of dissociative attachment, with the electron on what is lost, in eV", "methods_and_checks": ["A threshold is the least energy that an electron has to bring for the parts at rest, with no barrier or resonance calculated, and a negative one means that the step gives out energy. Single points in PySCF, in a triple-zeta basis with diffuse functions (quadruple zeta for CCSD(T)), on ωB97X-D3(BJ) structures, with a shared spin–orbit shift and, unless the value is vertical, zero-point energy. A member may never have been made. Each ion has the lowest form that any start reached. Other isomers weren't searched for, and may lie lower. Thresholds of attachment aren't checked against measurements."], "members": [{"member": "e⁻ + Co(CO)3(NO) → Co(CO)3 + NO⁻", "note": "ωB97M-V is 0.79 eV from CCSD(T) for this value, so the main value is unsure. In ωB97M-V, Co(CO)3(NO) is a mixture of spins (⟨S²⟩ is 0.76, against 0.00 for a pure singlet), and no energy is corrected for that. Its own record has more doubts.", "ωB97M-V": 1.47, "PBE0-D3(BJ)": 1.63, "r²SCAN-D4": 2.33, "B2GP-PLYP-D3(BJ)": 1.79, "CCSD(T)": 2.26}, {"member": "e⁻ + Rh(CO)3(NO) → Rh(CO)3 + NO⁻", "note": "The double hybrid lies 0.62 eV outside the other functionals' range for this value. Either side may be wrong, as where one determinant describes a species badly.", "ωB97M-V": 1.02, "PBE0-D3(BJ)": 1.25, "r²SCAN-D4": 1.64, "B2GP-PLYP-D3(BJ)": 2.26}, {"member": "e⁻ + Ir(CO)3(NO) → Ir(CO)3 + NO⁻", "ωB97M-V": 1.62, "PBE0-D3(BJ)": 1.83, "r²SCAN-D4": 2.08, "B2GP-PLYP-D3(BJ)": 2.45}], "agreement": {"margin": 0.05, "all methods": {"on_each_member's_sign": {"agree": 3, "disagree": 0}, "on_each_pair's_order": {"agree": 1, "disagree": 2}}, "PBE0-D3(BJ) against ωB97M-V": {"on_each_member's_sign": {"agree": 3, "disagree": 0}, "on_each_pair's_order": {"agree": 3, "disagree": 0}, "mean_difference": 0.2, "mean_absolute_difference_as_percent_of_the_mean_size": 14.6, "mean_absolute_difference_in_changes_between_members_as_percent_of_their_mean_size": 11.7}, "r²SCAN-D4 against ωB97M-V": {"on_each_member's_sign": {"agree": 3, "disagree": 0}, "on_each_pair's_order": {"agree": 2, "disagree": 1}, "mean_difference": 0.647, "mean_absolute_difference_as_percent_of_the_mean_size": 47.2, "mean_absolute_difference_in_changes_between_members_as_percent_of_their_mean_size": 66.7}, "B2GP-PLYP-D3(BJ) against ωB97M-V": {"on_each_member's_sign": {"agree": 3, "disagree": 0}, "on_each_pair's_order": {"agree": 2, "disagree": 1}, "mean_difference": 0.797, "mean_absolute_difference_as_percent_of_the_mean_size": 58.2, "mean_absolute_difference_in_changes_between_members_as_percent_of_their_mean_size": 153.3}}}, {"quantity": "the threshold at 0 K of dissociative ionisation, in eV", "methods_and_checks": ["A threshold is the least energy that an electron has to bring for the parts at rest, with no barrier or resonance calculated, and a negative one means that the step gives out energy. Single points in PySCF, in a triple-zeta basis with diffuse functions (quadruple zeta for CCSD(T)), on ωB97X-D3(BJ) structures, with a shared spin–orbit shift and, unless the value is vertical, zero-point energy. A member may never have been made. Each ion has the lowest form that any start reached. Other isomers weren't searched for, and may lie lower. The check that follows covers only the members that are marked as within it. On 16 measured thresholds of dissociative ionisation (of halomethanes, three hydrides and three carbonyls), ωB97M-V is off by a mean of 0.25 eV (2.1%), which passes the limit of 3% that was set beforehand, as do its trends."], "members": [{"member": "e⁻ + Co(CO)3(NO) → Co(CO)3⁺ + NO + 2 e⁻", "note": "ωB97M-V is 1.13 eV from CCSD(T) for this value, so the main value is unsure. CCSD(T) is unsure, since its triples move it by 1.33 eV for this value. Its own record has more doubts.", "ωB97M-V": 8.43, "PBE0-D3(BJ)": 9.04, "r²SCAN-D4": 10.43, "B2GP-PLYP-D3(BJ)": 8.84, "CCSD(T)": 9.57}, {"member": "e⁻ + Rh(CO)3(NO) → Rh(CO)3⁺ + NO + 2 e⁻", "note": "ωB97M-V lies 0.56 eV outside the other functionals' range for this value, so the main value is unsure. In smaller compounds of transition metals where it did so, CCSD(T) usually lay towards the others.", "ωB97M-V": 8.4, "PBE0-D3(BJ)": 8.96, "r²SCAN-D4": 9.66, "B2GP-PLYP-D3(BJ)": 9.94}, {"member": "e⁻ + Ir(CO)3(NO) → Ir(CO)3⁺ + NO + 2 e⁻", "note": "ωB97M-V lies 0.54 eV outside the other functionals' range for this value, so the main value is unsure. In smaller compounds of transition metals where it did so, CCSD(T) usually lay towards the others.", "ωB97M-V": 9.27, "PBE0-D3(BJ)": 9.8, "r²SCAN-D4": 10.33, "B2GP-PLYP-D3(BJ)": 10.25}], "agreement": {"margin": 0.05, "all methods": {"on_each_member's_sign": {"agree": 3, "disagree": 0}, "on_each_pair's_order": {"agree": 1, "disagree": 2}}, "PBE0-D3(BJ) against ωB97M-V": {"on_each_member's_sign": {"agree": 3, "disagree": 0}, "on_each_pair's_order": {"agree": 2, "disagree": 0, "too_close_to_tell": 1}, "mean_difference": 0.567, "mean_absolute_difference_as_percent_of_the_mean_size": 6.5, "mean_absolute_difference_in_changes_between_members_as_percent_of_their_mean_size": 9.2}, "r²SCAN-D4 against ωB97M-V": {"on_each_member's_sign": {"agree": 3, "disagree": 0}, "on_each_pair's_order": {"agree": 1, "disagree": 1, "too_close_to_tell": 1}, "mean_difference": 1.44, "mean_absolute_difference_as_percent_of_the_mean_size": 16.6, "mean_absolute_difference_in_changes_between_members_as_percent_of_their_mean_size": 108.0}, "B2GP-PLYP-D3(BJ) against ωB97M-V": {"on_each_member's_sign": {"agree": 3, "disagree": 0}, "on_each_pair's_order": {"agree": 2, "disagree": 0, "too_close_to_tell": 1}, "mean_difference": 0.977, "mean_absolute_difference_as_percent_of_the_mean_size": 11.2, "mean_absolute_difference_in_changes_between_members_as_percent_of_their_mean_size": 129.9}}}, {"quantity": "the threshold at 0 K of dissociative attachment, with the electron on what remains, in eV", "methods_and_checks": ["A threshold is the least energy that an electron has to bring for the parts at rest, with no barrier or resonance calculated, and a negative one means that the step gives out energy. Single points in PySCF, in a triple-zeta basis with diffuse functions (quadruple zeta for CCSD(T)), on ωB97X-D3(BJ) structures, with a shared spin–orbit shift and, unless the value is vertical, zero-point energy. A member may never have been made. Each ion has the lowest form that any start reached. Other isomers weren't searched for, and may lie lower. Thresholds of attachment aren't checked against measurements."], "members": [{"member": "e⁻ + Co(CO)3(NO) → Co(CO)3⁻ + NO", "note": "The double hybrid lies 3.42 eV outside the other functionals' range for this value. Either side may be wrong, as where one determinant describes a species badly. In ωB97M-V, Co(CO)3(NO) is a mixture of spins (⟨S²⟩ is 0.76, against 0.00 for a pure singlet), and no energy is corrected for that.", "ωB97M-V": 0.3, "PBE0-D3(BJ)": 0.3, "r²SCAN-D4": 0.51, "B2GP-PLYP-D3(BJ)": -3.13, "CCSD(T)": 0.05}, {"member": "e⁻ + Rh(CO)3(NO) → Rh(CO)3⁻ + NO", "ωB97M-V": -1.02, "PBE0-D3(BJ)": -0.87, "r²SCAN-D4": -0.58, "B2GP-PLYP-D3(BJ)": -0.38}, {"member": "e⁻ + Ir(CO)3(NO) → Ir(CO)3⁻ + NO", "ωB97M-V": -0.7, "PBE0-D3(BJ)": -0.55, "r²SCAN-D4": -0.33, "B2GP-PLYP-D3(BJ)": -0.27}], "agreement": {"margin": 0.05, "all methods": {"on_each_member's_sign": {"agree": 2, "disagree": 1}, "on_each_pair's_order": {"agree": 1, "disagree": 2}}, "PBE0-D3(BJ) against ωB97M-V": {"on_each_member's_sign": {"agree": 3, "disagree": 0}, "on_each_pair's_order": {"agree": 3, "disagree": 0}, "mean_difference": 0.1, "mean_absolute_difference_as_percent_of_the_mean_size": 14.9, "mean_absolute_difference_in_changes_between_members_as_percent_of_their_mean_size": 11.4}, "r²SCAN-D4 against ωB97M-V": {"on_each_member's_sign": {"agree": 3, "disagree": 0}, "on_each_pair's_order": {"agree": 3, "disagree": 0}, "mean_difference": 0.34, "mean_absolute_difference_as_percent_of_the_mean_size": 50.5, "mean_absolute_difference_in_changes_between_members_as_percent_of_their_mean_size": 17.4}, "B2GP-PLYP-D3(BJ) against ωB97M-V": {"on_each_member's_sign": {"agree": 2, "disagree": 1}, "on_each_pair's_order": {"agree": 1, "disagree": 2}, "mean_difference": -0.787, "mean_absolute_difference_as_percent_of_the_mean_size": 222.8, "mean_absolute_difference_in_changes_between_members_as_percent_of_their_mean_size": 308.3}}}]}